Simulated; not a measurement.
{"formula": "Pb3ZrTi2O9", "space_group": "Pmm2", "property": "point defect", "of": {"defect": "Pb on Zr's site"}, "method": {"name": "r²SCAN supercell at one k-point, searched from several starting structures in PBEsol, relaxed in VASP, given its energies by single points in our DFT code, corrected for its size, and set against HSE06's band edges", "program": "VASP 6.6.1 for the supercells' structures, with our DFT code for their energies, our DFT code for the band edges and the permittivity, and pydefect 0.10.1 for the correction", "known_error": "This sort of defect wasn't checked systematically, but donors' levels deeper than 0.1 eV were 0.4 eV from measured ones on average, and anion vacancies' 0.6 eV; formation energies were 0.5 eV off for Schottky and Frenkel pairs, nearly all in halides, and a like calculation of neutral oxygen vacancies was 0.8 eV off. All those tests but the oxygen vacancies' had VASP's energies for the supercells, and not our DFT code's. The cells weren't relaxed again in our DFT code, which would usually change the energies only slightly. A capture's relaxation and emission peak are more sensitive to that."}, "notes": ["Charges from +2 to −2 were calculated, in a supercell of 90 atoms whose images lie 9.6 Å apart. There, at one mean-value k-point, away from Γ, VASP relaxed 18 defect structures with PBEsol, and then, with r²SCAN, the best at each charge that the defect held. A relaxation stops, often at its first step in the second functional, once it is predicted to gain under 4 meV more in the first or 8 meV in the second, and that gain is counted. One that runs out of steps may have up to 50 meV left. The size correction (after Kumagai and Oba) uses a static permittivity of 18 to 131 by axis.", "An electron that might trap itself beside it wasn't sought. Only the nearest neighbours are listed, so longer bonds may be left out. In such a compound of Pb and Ti, HSE06's gap may be too wide as well as too narrow, and the levels' depths err with it. The edges' error also passes into the formation energies of charged states, and of those with a shallow or localised carrier.", "The remaining notes are on the crystal's structure and ground state.", "The gap in r²SCAN is typically 20 to 30% too narrow, by our tests."], "caution": "Some of these results are doubtful; see the notes after them.", "structure": {"cell": {"a": 3.965, "b": 11.792, "c": 4.367}, "sites": [["Pb", "1a", 0, 0, 0], ["Pb", "2g", 0, 0.3251, 0.0011], ["Zr", "1d", 0.5, 0.5, 0.5586], ["Ti", "2h", 0.5, 0.1622, 0.5511], ["O", "1b", 0, 0.5, 0.6613], ["O", "1c", 0.5, 0, 0.6529], ["O", "1d", 0.5, 0.5, 0.1114], ["O", "2g", 0, 0.1625, 0.6438], ["O", "2h", 0.5, 0.163, 0.1517], ["O", "2h", 0.5, 0.3231, 0.6486]], "relaxed_in": "r²SCAN", "starting_structure": "a calculated one from the Materials Project"}, "values": {"host_band_gap_eV": 3.39, "stable_charges": [0, -2], "transition_levels": [{"charges": "0/-2", "above_valence_band_eV": 1.9, "below_conduction_band_eV": 1.49}], "formation_energy_with_fermi_level_at_valence_band_top_eV": {"+2": null, "0": 0.83, "-1": 3.13, "-2": 4.62}, "formation_energy_with_fermi_level_in_mid_gap_eV": 0.83, "growth_for_these_energies": {"favours_the_defect": "most", "chemical_potentials_from_elements_at_0_K_eV": {"Pb": -1.4, "Zr": -9.03}, "in_equilibrium_with": ["the phases into which the crystal would decompose, in its place", "O₂ gas at 1000 K and 1 bar", "solid PbO from the Materials Project", "solid ZrO₂ from the Materials Project"]}, "opposite_growth": {"chemical_potentials_from_elements_at_0_K_eV": {"Pb": 0.0, "Zr": -6.24}, "in_equilibrium_with": ["the phases into which the crystal would decompose, in its place", "elemental Pb", "solid PbO from the Materials Project", "solid ZrO₂ from the Materials Project"], "adds_to_formation_energy_eV": 1.4}, "capture_of_a_carrier": {"charge_before": -1, "captures": "electron", "zero_phonon_line_eV": 1.9, "relaxation_energy_eV": 1.16, "mean_phonon_energy_meV": 51, "huang_rhys_factor": null, "classical_barrier_to_nonradiative_capture_eV": 0.12, "emission_peak_if_radiative_eV": 0.74, "emission_width_at_300_K_eV": 0.66}}, "ground_state": {"method": "r²SCAN", "program": "our DFT code", "energy_above_hull_meV_per_atom": 23, "magnetic_order": "none"}, "notes_on_the_results": {"notes": ["Aligned by the mean electrostatic potential, HSE06's valence-band top lies 0.39 eV below r²SCAN's, and its conduction-band bottom 0.54 eV above r²SCAN's, whose gap is 2.46 eV with the supercell's settings. These values leave out spin–orbit coupling, which narrows the ground state's gap by 0.02 eV. Unless it is said below, a deep level stays put while those edges move, so its depth changes by that edge's shift.", "The formation energies and levels are from single points in our DFT code with r²SCAN, at the same k-point, on the structures that VASP relaxed: the perfect cell's and the defect's at charges of +2, 0, −1 and −2. The elements' energies are our DFT code's too, as the chemical potentials are. The structures, the spins, the orbitals that decide which states count and the relaxation that follows a capture are VASP's. So are r²SCAN's own gap and band edges above, and the energy by which the perfect crystal traps a carrier, which therefore compares only roughly with the energies here.", "The level (0/−2) takes more than one electron at once (negative U), and there the charge −1 lies 0.41 eV higher. It isn't known whether the defect can turn positive.", "At a charge of 0, it has 6 O at 2.04 to 2.37 Å, where Zr had 6 O at 1.95 to 2.41 Å. At a charge of −2, it has 5 O at 2.26 to 2.44 Å, where Zr had 5 O at 1.95 to 2.12 Å, and lies 0.5 Å off the site, and one O atom has moved 1.1 Å away from the defect's site.", "At a charge of +2 it or the atoms near it can rearrange, but the best such structure that was found didn't come out stable: it has 5 O at 2.01 to 2.20 Å, where Zr had 5 O at 1.95 to 2.12 Å (of which 1 O is now 2.67 Å away), and lies 0.3 Å off the site, and one O atom has moved 0.8 Å off its site, and two O have formed a bond of 1.53 Å.", "These energies put the crystal 23 meV per atom above its competing phases of other formulas, which is within the functional's error, so it is taken as level with them, which narrows the chemical potentials' range or fixes them.", "At a charge of −1 the defect can capture an electron from the conduction-band bottom, which frees 1.90 eV. The atoms then move, by 13.3 amu^½ Å in mass-weighted distance, and give 1.16 eV to phonons, so the emission peaks at 0.74 eV. Of that relaxation, 0.27 eV is the correction for the cell's size, mostly for the ions' polarisation beyond it. The motion and its forces are only those within the cell. By the forces that set off that motion, the phonons' mean energy is 51 meV, and so the Huang–Rhys factor is 23. That makes the band 0.57 eV wide at half its height in the cold, and 0.66 eV at 300 K. The two states' parabolas cross 0.12 eV up, which is the classical barrier to capture without light. Any error in HSE06's gap passes into these energies. This capture is at the level (−1/−2), 1.49 eV above the valence-band top and 1.90 eV below the conduction-band bottom. That isn't among the levels above, since the state at a charge of −1 misses being stable by 0.41 eV where it comes nearest. In that state, with one unpaired electron and 65% of the atoms' spin on one Pb and two O, it has 5 O at 2.17 to 2.30 Å, where Zr had 5 O at 1.95 to 2.12 Å. Stiff modes rule the phonons' mean energy, and far softer ones the atoms' motion, so that Huang–Rhys factor can't be trusted. The electron is taken from its band's edge, though by this method it first traps itself in this crystal, by 0.26 eV, which would lower the zero-phonon line by as much. In our tests in GaN, this method's emission peaks were 0.15 to 0.9 eV too low.", "O₂ is taken as no richer than at 1000 K and 1 bar, and all else is at 0 K. With the Fermi level less than 1.08 eV below the conduction-band bottom its energy is below zero, so it would form until it had pushed the Fermi level back.", "Another form of this crystal is 2 meV per atom lower, so this one may be unstable to a distortion that this supercell can't hold.", "With two or more holes, this defect may have a lower structure than the search found, since the atoms around it can then bond or move in more ways than were tried. So the values that this is likeliest to change aren't given, and the others are for the structures that were found."]}, "run_times": {"this_property": ["Our DFT code, r²SCAN single point (15 atoms, 50 k-points): 11 s on 4 vCPUs (AMD EPYC).", "Our DFT code, HSE06 single point with band energies (15 atoms, 50 k-points, bands at 5 k-points): 1.9 min on 16 vCPUs (AMD EPYC).", "Our DFT code, r²SCAN single point with band energies (15 atoms, 96 k-points, bands at 4 k-points): 15 s on 4 vCPUs (AMD EPYC).", "Our DFT code, r²SCAN DFPT Γ-point phonons, permittivity and Born charges with their ground state (15 atoms, 72 k-points, further k-points of its own for the field's response): 53 s on 16 vCPUs (AMD EPYC).", "Our DFT code, r²SCAN DFPT Γ-point phonons with their ground state (15 atoms, 288 k-points): 2.2 min on 16 vCPUs (AMD EPYC).", "pydefect, finite-size charge corrections, 25 runs: 2 to 13 s each on 4 vCPUs, summing to 1.9 min.", "Our DFT code, r²SCAN single point, 5 runs (90 atoms, 1 k-point): from 28 s to 85 s (spin-polarised, charged cell) on 4 vCPUs (Intel Xeon), summing to 4.5 min.", "Its runs, timed or not, include those on the perfect crystal, and any on an element, but not those behind its hull of competing phases."]}}